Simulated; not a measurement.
{"formula": "YZrB4", "space_group": "Immm", "property": "optical response and colour of a metal", "method": {"name": "r²SCAN", "program": "dft", "known_error": "In our tests on 21 metals, its reflectance near 633 nm missed the measured one by 4 percentage points in the median, but by 19 to 28 in copper, TiN and AuAl₂, and in an earlier test by 38 in VN."}, "notes": ["The spectrum is that of independent particles, without local fields or spin–orbit coupling. The free electrons' damping isn't calculated, but taken as 0.1 eV. The transitions between bands are smeared by 0.1 eV, and their lifetimes, which would smooth peaks and dips, are left out.", "A reflectance is a flat surface's at normal incidence, and the colour is that of its mirror reflection in daylight. They and ε are means over polarisations. The film is free-standing and has that mean ε, and the sunlight is AM1.5G. The sphere is far smaller than the wavelength, and a value for a range is a mean over photon energy.", "The lowest plasmon is taken as the first energy at which ε₁ rises through zero with an ε₂ under 2, or under 5 if that zero is sharp. The strongest peak of energy loss can lie far higher. Over 8 eV ε₁ often grazes zero, so the plasmon can be many eV wide, and another zero could have counted. Its energy hasn't been tested against measurement."], "values": {"unscreened_plasma_energy_of_free_electrons_eV": 4.99, "least_unscreened_plasma_energy_over_polarisations_eV": 4.88, "polarisation_of_plasmon_and_onset": "none, as they are those of the mean ε", "lowest_plasmon_eV": 19.15, "interband_onset_eV": null, "reflectance_percent": {"450 nm": 44, "550 nm": 44, "633 nm": 39, "650 nm": 39}, "permittivity_at_633_nm": {"ε1": 9.4, "ε2": 12}, "interband_ε2": {"0.5 eV": 8.8, "0.75 eV": 16, "1 eV": 10, "1.25 eV": 5.8, "1.5 eV": 6.6, "2 eV": 12, "3 eV": 13, "5 eV": 8.6}, "colour_CIELAB": {"L*": 71, "a*": -3, "b*": -1, "C*": 4}, "sunlight_absorbed_by_an_opaque_piece_percent": 52, "daylight_through_a_10_nm_film_percent": 30, "width_of_hyperbolic_range_eV": 0.0, "absorption_of_a_small_sphere_in_water_um2_per_um3": {"400 to 700 nm": 13, "700 to 1350 nm": 10}, "mean_interband_ε2_from_800_to_2500_nm": 9.6}, "structure": {"cell": {"a": 3.226, "b": 5.599, "c": 7.408}, "sites": [["Y", "2a", 0, 0, 0], ["Zr", "2c", 0.5, 0.5, 0], ["B", "8l", 0, 0.3337, 0.2487]], "relaxed_in": "r²SCAN", "starting_structure": "a calculated one from the Alexandria database"}, "ground_state": {"method": "r²SCAN", "program": "dft", "energy_above_hull_meV_per_atom": 32, "magnetic_order": "none"}, "notes_on_the_results": {"notes": ["The free electrons' plasma energy is 4.99 eV (5.1 along a, 4.9 along b and 5.0 along c). The mean ε₁ first rises through zero at 1.33 eV, but with an ε₂ of 6.6 that is too damped to count as a plasmon. The lowest zero that is sharp, or has little loss, is the plasmon at 19.15 eV.", "Up to 8 eV, the mean ε₂ of the transitions between bands has local peaks of 17 at 0.8 eV and 15 at 2.4 eV. It is already over 1 at 0.3 eV, the lowest energy that is looked at, so no onset is given. A clear window, in which it stays under 1 just above the plasmon, is looked for only where the plasmon lies under 5 eV.", "At 633 nm, depending on the polarisation, it reflects 41% along a, 41% along b and 36% along c, a contrast of 5 points.", "Between 0.5 and 5 eV, a small sphere of it in water absorbs with its most prominent peak at 1.24 eV, where its cross-section for each volume is 17 μm² per μm³ and ε is −3.7 + 6.3i for the polarisation that absorbs most. By 5 eV that cross-section has risen further, to 41. The sphere's plasmon needs ε₁ near −3.5 and a small ε₂.", "From 1.25 eV to 1.40 eV, ε₁ is negative for one polarisation and positive for another, and that is the widest of several such stretches. But to count as hyperbolic it has to be larger in size than ε₂ in both, and no such range is 0.05 eV wide. Within that stretch it comes nearest at 1.31 eV, where ε is −0.51 + 6.0i along a, −3.4 + 8.9i along b and 2.0 + 5.1i along c.", "The remaining notes are on the crystal's structure and ground state.", "The crystal lies 32 meV per atom above another structure of this formula, one from OQMD in space group P6/mmm."]}, "run_times": {"this_property": ["r²SCAN single point with independent-particle optics (6 atoms, 864 k-points, 432-point k-mesh for the optics, 51 bands, k·p interpolation between the k-points): 53 s on 4 vCPUs (Intel Xeon)."]}}